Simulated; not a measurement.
{"formula": "Ba2GdNpO6", "space_group": "Fm-3m", "property": "Mössbauer parameters", "of": {"nucleus": "155Gd"}, "method": {"name": "r²SCAN", "program": "dft", "known_error": "In our tests its isomer shifts missed 17 measured ones by 0.02 mm/s on average, of a range of 0.7."}, "notes": ["The parameters are for atoms at rest. Velocities are for the γ ray of 86.5 keV. They are calculated without the U, on the structure and in the magnetic order that r²SCAN+U gave. The coupling is eQVzz, for the ground level's tabulated quadrupole moment Q of +1270 mb (Stone, IAEA, INDC(NDS)-0833, 2021).", "The isomer shift is against a source in SmPd₃, from the density at the nucleus by a straight line that is fitted to the measured shifts of 17 sites. Thirteen of those sites are in closely related silicides, and none is in an oxide. In our tests on three metals, Vzz was 0.4 to 1.6 times the measured one.", "Spin–orbit coupling is left out, which can move the gradients at and beside Gd and Np. In our tests it moved some heavy elements' by next to nothing, and Bi's in Bi₂Se₃ by over half.", "The gradients are those of the magnetic state, whose order, uneven filling of the orbitals or slight distortion can give a site a gradient or an asymmetry that the structure's symmetry forbids.", "The remaining notes are on the crystal's structure and ground state.", "The ground state's moments on neptunium are the spins alone, without the orbital moments that spin–orbit coupling brings. The real moments on neptunium, and their order, may be quite different, or they may vanish.", "With spin–orbit coupling a gap in r²SCAN+U is usually too narrow, so it needn't be nearer the real one than the gap without.", "r²SCAN+U can choose the wrong magnetic order, or give one to a crystal that really has none."], "caution": "The crystal's structure or ground state is in some doubt; see the notes after the results.", "structure": {"cell": {"a": 8.784}, "sites": [["Ba", "8c", 0.25, 0.25, 0.25], ["Gd", "4a", 0, 0, 0], ["Np", "4b", 0.5, 0.5, 0.5], ["O", "24e", 0.2571, 0, 0]], "relaxed_in": "r²SCAN+U (U = 1 eV on Np)", "starting_structure": "a guess, made by putting other elements into another crystal's structure, and relaxing or resizing it with learned potentials"}, "values": {"sites": {"Gd": {"isomer_shift_mm_per_s": 0.42, "quadrupole_coupling_mm_per_s": 0.93, "Vzz_1e21_V_per_m2": 2.11, "asymmetry": 0, "Vzz_axis": "along ⟨111⟩"}}}, "ground_state": {"method": "r²SCAN+U", "program": "dft", "energy_above_hull_meV_per_atom": 3, "magnetic_order": "ferromagnetic", "kind_of_order_is_decided_in_this_method": false}, "notes_on_the_results": {"notes": ["No hyperfine field is given, since in our tests at Eu and Gd its contact part was 3 to 8 times the whole measured field.", "The structure's symmetry would allow no gradient at Gd, but the ordered orbitals break that symmetry.", "The remaining notes are on the crystal's structure and ground state.", "The magnetic order is undecided, since the lowest states are too close to rank with confidence.", "The gap depends on the order: in r²SCAN+U and on the same k-points, another state, with opposed spins and no net moment, has a gap that is 0.21 eV wider.", "An order of the f orbitals strains the crystal by up to 0.3% and shifts atoms by up to 0.04 Å, which is averaged out in the structure that is given.", "The electrons with a U may settle in several states, and this is the lowest that a search found in this cell."]}, "run_times": {"this_property": ["r²SCAN single point, 2 runs (10 atoms, spin-polarised): 29 s (4×4×4 k-mesh) and 85 s (6×6×6 k-mesh) on 4 vCPUs (Intel Xeon).", "r²SCAN single point with electric field gradients (10 atoms, 6×6×6 k-mesh, spin-polarised): 73 s on 4 vCPUs (Intel Xeon).", "Together these used 12 vCPU-minutes."]}}